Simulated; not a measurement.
{"property": "migration barrier of a dopant or an impurity", "host": "TiO2", "host_structure": "anatase", "guest": "Si", "defect": "interstitial Si", "charge": 4, "unpaired_electrons": 0, "choice_of_charge": "A rough first look in r²SCAN tried the charges +4, +2 and 0, and set aside +2 and 0, for which it had no lowest form that held its carriers. This one was taken as the only one left. It needn't be the stable one at a given Fermi level.", "definition": "The highest point of the lowest path that was found on which the guest can travel without end in at least one direction, counted from the defect's lowest form (a form is a relaxed local minimum), at a fixed charge and spin. As for diffusion in equilibrium, the path needn't pass through that form, though a guest that starts there has to get out of it first. The guest may take a host atom's site while that atom stays beside it (within 3.3 Å for the lowest form, unless the path has a lower one, and about 4.7 Å on the way, or 0.3 Å more in the larger cell). It leaves out the energy to form the defect, and any trapping at others.", "method": "Plane-wave PAW DFT in our DFT code, on the host's r²SCAN lattice, with the supercell fixed and all atoms free. Forms were relaxed from many starts and joined by climbing-image elastic bands, in r²SCAN at 420 eV, in 96 sites with one mean-value k-point. The search then went on from its low forms and hops in 216 sites with one mean-value k-point. In all it took 56 relaxations and 45 bands in r²SCAN. r²SCAN's barrier is from single points on the deciding structures, at 520 eV with 2×2×2 k-points. HSE06's adds to each of those the change from r²SCAN to HSE06 in the 96-site cell, where both relaxed the forms and the bands. HSE06 had no search of its own. The barrier has no spin polarisation. Single points at 420 eV, with the searches' k-points, then tested the lowest form and the highest saddle against r²SCAN's triplet and, if that lay under 2.5 eV above, against a start with opposite spins. Warnings about magnetism can come from those. A charged cell has a uniform background, and no correction, which would nearly cancel in a barrier. There is no zero-point, thermal, spin–orbit or added dispersion term.", "known_errors": "Against measured barriers of interstitials, r²SCAN missed 13 in covalent semiconductors, mostly silicon, by 0.11 eV on average (at worst 0.75 too low); 5 of H, Li and He in TiO₂, SnO₂ and In₂O₃ by 0.42 eV on average (at worst 1.15 too low); and 10 loosely measured ones, most in nitrides, by 0.43 eV on average (at worst 1.15 too low). HSE06 did about as well. None was of a halogen or in HfO₂, ZrO₂ or Al₂O₃, and a measured barrier can include trapping or be along a harder direction. The search can miss a lower form or path. A second one, with other random starts and twice the effort, moved 3 of 97 barriers by over 0.1 eV. VASP, on the same structures, came within 0.02 eV of 18 r²SCAN barriers of closed-shell defects in hosts with a gap, on average, and 0.11 at worst.", "migration_barrier_eV": {"r2SCAN": 1.72, "HSE06": 1.79}, "r2SCAN_barrier_is_for_travel": "in all three dimensions", "directions": {"about": "These are r²SCAN's as relaxed, and those by extent count from form A. Directions and planes are in the conventional cell, and stand for their equivalents, which together may span more dimensions than one path does. All but the lowest had a lighter search, and so are upper bounds.", "r2SCAN_barriers_by_extent_of_travel_eV": {"in all three dimensions": 1.72}}, "path": {"about": "Structures and energies here are r²SCAN's as relaxed, before the final single points, and energies count from form A. A letter stands for all of a form's copies by symmetry, and a hop may be taken either way. Up to five of the lowest forms are listed, with those on the path. Other atoms than those named may lie well off their sites.", "forms": {"A": {"r2SCAN_energy_eV": 0.0, "is": "Si between the sites. Nearest to the guest are 5 O at 1.68 to 1.76 Å."}, "B": {"r2SCAN_energy_eV": 1.21, "is": "Si on a site of Ti, with a displaced Ti atom 2.9 Å from it. Nearest to the guest are 6 O at 1.71 to 2.04 Å."}, "C": {"r2SCAN_energy_eV": 1.28, "is": "Si 0.5 Å from a site of Ti, with a displaced Ti atom 2.8 Å from it. Nearest to the guest are 4 O at 1.62 to 1.64 Å."}, "D": {"r2SCAN_energy_eV": 1.37, "is": "Si on a site of Ti, with a displaced Ti atom 2.8 Å from it. Nearest to the guest are 6 O at 1.73 to 1.90 Å."}, "E": {"r2SCAN_energy_eV": 1.6, "is": "Si between the sites. Nearest to the guest are 6 O at 1.74 to 1.84 Å."}}, "hops": [{"hop": 1, "between": ["A", "E"], "largest_moves": "Si by 1.2 Å", "r2SCAN_energies_along_it_eV": [0.0, 0.77, 1.28, 1.72, 1.6], "is_the_highest": true}], "a_sequence_of_hops_that_repeats": [1, 1], "at_the_highest_saddle": "Nearest to the guest are 4 O at 1.69 to 1.74 Å and 1 O at 1.99 Å."}, "r2SCAN_as_relaxed_by_sites_in_the_supercell_eV": {"96": 1.62, "216": 1.72, "96, for the larger cell's form and saddle": 1.62}, "structures": {"about": "The cells are the host's r²SCAN ones. The atoms are those within 4.5 Å of the guest, in Å from it, as r²SCAN relaxed them. The saddle needn't lie beside the lowest form.", "space_group": "I4_1/amd (141)", "conventional_cell_ang": [[3.778, 0.0, 0.0], [0.0, 3.778, 0.0], [0.0, 0.0, 9.583]], "supercell_ang": [[0.0, 11.334, -9.583], [-11.334, 0.0, -9.583], [-11.334, 0.0, 9.583]], "lowest_form": ["Si 0.00 0.00 0.00", "O 0.00 0.00 1.68", "O 0.00 -1.55 -0.68", "O 0.00 1.55 -0.69", "O -1.76 0.00 -0.09", "O 1.76 0.00 -0.09", "Ti -2.03 0.00 2.00", "Ti 2.03 0.00 2.00", "Ti -2.04 -2.02 -0.44", "Ti 2.04 -2.02 -0.44", "Ti -2.04 2.02 -0.44", "Ti 2.04 2.02 -0.44", "O -2.01 -1.89 1.53", "O 2.01 -1.89 1.53", "O 2.01 1.89 1.53", "O -2.01 1.89 1.53", "O 0.00 0.00 -3.21", "Ti 0.00 -1.90 -2.89", "Ti 0.00 1.90 -2.89", "O -1.86 -1.96 -2.37", "O 1.86 -1.96 -2.37", "O -1.86 1.96 -2.37", "O 1.86 1.96 -2.37", "O -1.82 -3.80 -0.05", "O 1.82 -3.80 -0.05", "O 1.82 3.80 -0.05", "O -1.82 3.80 -0.05", "O -1.76 0.00 3.83", "O 1.76 0.00 3.83", "O -3.81 -1.86 -0.82", "O -3.81 1.86 -0.82", "O 3.81 1.86 -0.82", "O 3.82 -1.86 -0.82", "O 0.00 -3.71 2.37", "O 0.00 3.71 2.37"], "highest_saddle": ["Si 0.00 0.00 0.00", "O 0.06 1.15 -1.23", "O 0.07 -0.73 1.53", "O -1.39 -0.79 -0.61", "O 1.46 -0.75 -0.57", "O -1.49 1.06 0.81", "O 1.78 1.10 0.87", "Ti -2.02 -0.88 1.46", "Ti -2.03 1.30 -1.13", "Ti 2.14 -0.84 1.44", "Ti 2.13 1.29 -1.09", "O 0.06 -2.84 -1.45", "O -1.96 -2.66 0.95", "Ti -1.82 -2.76 -1.06", "O 2.08 -2.65 0.94", "Ti 1.93 -2.74 -1.04", "O 0.08 3.06 1.74", "Ti 0.08 1.12 -3.49", "O -1.81 1.18 -2.99", "O -1.98 3.05 -0.66", "O 1.94 1.17 -2.98", "O 2.08 3.05 -0.66", "Ti -1.79 3.06 1.36", "O -1.81 -0.82 3.30", "O 0.06 -0.77 -3.80", "Ti 1.97 3.05 1.37", "Ti 0.07 -0.76 3.81", "O 1.94 -0.81 3.29", "O -3.77 0.98 -1.41", "O -3.78 -0.63 1.73", "O 3.89 0.98 -1.41", "O 0.06 1.12 4.12", "O 3.91 -0.66 1.74", "Ti 0.07 -2.69 -3.43", "O -1.82 -2.68 -3.01", "O 1.95 -2.65 -3.01"]}, "warnings_in_any_run_including_those_set_aside": {"cutoff_below_recommended": "The cutoff of 420 eV is below the recommended 500 eV.", "lost_moment": "An atom or the cell lost its initial magnetic moment.", "neb_end_point": "The first end point is at least 1.482 eV higher than another geometry on the same side of the energy maximum, so the barrier from this end point is underestimated."}, "run_times": ["a first look at one charge, with several r²SCAN relaxations side by side, in our DFT code (97 atoms): 428 s on 16 vCPUs (AMD EPYC).", "a stretch of the search, which is many r²SCAN relaxations and elastic bands, in our DFT code, 2 runs (97 to 217 atoms): 1,702 to 4,446 s each on 16 vCPUs (AMD EPYC).", "r²SCAN single point, in our DFT code, 2 runs (97 atoms): 23 to 28 s each on 16 vCPUs (AMD EPYC).", "r²SCAN single point, at the higher cutoff and on the finer mesh, in our DFT code, 2 runs (217 atoms): 152 to 267 s each on 16 vCPUs (AMD EPYC).", "relaxations in r²SCAN and then in HSE06, in our DFT code (97 atoms): 120 s on 16 vCPUs (AMD EPYC).", "elastic bands in r²SCAN and then in HSE06, with their ends' relaxations, in our DFT code (97 atoms): 399 s on 16 vCPUs (AMD EPYC).", "HSE06 single point, in our DFT code (97 atoms): 62 s on 16 vCPUs (AMD EPYC).", "r²SCAN single points that test a closed shell against spin-polarised states, in our DFT code, 3 runs (97 to 217 atoms): 61 to 260 s each on 16 vCPUs (AMD EPYC)."]}